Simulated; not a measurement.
{"formula": "MgCoGa4", "space_group": "Pmma", "property": "optical response and colour of a metal", "method": {"name": "r²SCAN", "program": "dft", "known_error": "In our tests on 21 metals, its reflectance near 633 nm missed the measured one by 4 percentage points in the median, but by 19 to 28 in copper, TiN and AuAl₂, and in an earlier test by 38 in VN."}, "notes": ["The spectrum is that of independent particles, without local fields or spin–orbit coupling. The free electrons' damping isn't calculated, but taken as 0.1 eV. The transitions between bands are smeared by 0.1 eV, and their lifetimes, which would smooth peaks and dips, are left out.", "A reflectance is a flat surface's at normal incidence, and the colour is that of its mirror reflection in daylight. They and ε are means over polarisations. The film is free-standing and has that mean ε, and the sunlight is AM1.5G. The sphere is far smaller than the wavelength, and a value for a range is a mean over photon energy.", "The lowest plasmon is taken as the first energy at which ε₁ rises through zero with an ε₂ under 2, or under 5 if that zero is sharp. The strongest peak of energy loss can lie far higher. Over 8 eV ε₁ often grazes zero, so the plasmon can be many eV wide, and another zero could have counted. Its energy hasn't been tested against measurement.", "The remaining notes are on the crystal's structure and ground state.", "r²SCAN puts the magnetic metals Cr, Fe and Co too low in energy beside many of their compounds, so one that has been made can seem unstable, most of all where that element is among its competing phases."], "values": {"unscreened_plasma_energy_of_free_electrons_eV": 4.06, "least_unscreened_plasma_energy_over_polarisations_eV": 3.5, "polarisation_of_plasmon_and_onset": "along b", "lowest_plasmon_eV": 14.72, "interband_onset_eV": null, "reflectance_percent": {"450 nm": 60, "550 nm": 61, "633 nm": 60, "650 nm": 60}, "permittivity_at_633_nm": {"ε1": 7.4, "ε2": 36}, "interband_ε2": {"0.5 eV": 23, "0.75 eV": 28, "1 eV": 29, "1.25 eV": 32, "1.5 eV": 34, "2 eV": 36, "3 eV": 29, "5 eV": 8.0}, "colour_CIELAB": {"L*": 82, "a*": -1, "b*": 1, "C*": 1}, "sunlight_absorbed_by_an_opaque_piece_percent": 40, "daylight_through_a_10_nm_film_percent": 12, "width_of_hyperbolic_range_eV": 0.0, "absorption_of_a_small_sphere_in_water_um2_per_um3": {"400 to 700 nm": 8.1, "700 to 1350 nm": 3.2}, "mean_interband_ε2_from_800_to_2500_nm": 29}, "structure": {"cell": {"a": 7.789, "b": 3.762, "c": 6.459}, "sites": [["Mg", "2e", 0.25, 0, 0.4073], ["Co", "2e", 0.25, 0, 0.809], ["Ga", "2a", 0, 0, 0], ["Ga", "2f", 0.25, 0.5, 0.0688], ["Ga", "4j", 0.0668, 0.5, 0.6853]], "relaxed_in": "r²SCAN", "starting_structure": "a calculated one from the Alexandria database"}, "ground_state": {"method": "r²SCAN", "program": "dft", "energy_above_hull_meV_per_atom": 21, "magnetic_order": "none"}, "notes_on_the_results": {"notes": ["The free electrons' plasma energy is 4.06 eV (3.5 along a, 4.9 along b and 3.6 along c). The plasmon is given for light polarised along b, where the crystal conducts best. That polarisation's ε₁ first rises through zero at 0.81 eV, but with an ε₂ of 25 that is too damped to count as a plasmon. The lowest zero that is sharp, or has little loss, is the plasmon at 14.72 eV.", "Up to 8 eV, the mean ε₂ of the transitions between bands has a local peak of 38 at 1.8 eV. For light polarised along b, the ε₂ of the transitions between bands is already over 1 at 0.3 eV, the lowest energy that is looked at, so no onset is given. A clear window, in which it stays under 1 just above the plasmon, is looked for only where the plasmon lies under 5 eV.", "At 633 nm, by axis, ε is 3.7 + 43i along a, 11 + 26i along b and 8.0 + 39i along c. Depending on the polarisation, it reflects 64% along a, 54% along b and 61% along c, a contrast of 10 points.", "The absorption of a small sphere of it in water has no strong, clear peak between 0.5 and 5 eV, but rises to 46 μm² per μm³ by 5 eV. The sphere's plasmon needs ε₁ near −3.5 and a small ε₂.", "From 2.14 eV to 2.88 eV, ε₁ is negative for one polarisation and positive for another, and that is the widest of several such stretches. But to count as hyperbolic it has to be larger in size than ε₂ in both, and no such range is 0.05 eV wide. Within that stretch it comes nearest at 2.44 eV, where ε is −6.5 + 31i along a, 7.5 + 29i along b and −1.8 + 32i along c."]}, "run_times": {"this_property": ["r²SCAN single point with independent-particle optics (12 atoms, 320 k-points, 160-point k-mesh for the optics, 148 bands, k·p interpolation between the k-points): 2.2 min on 4 vCPUs (AMD EPYC)."]}}